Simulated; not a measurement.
{"formula": "BaCaN", "space_group": "P3m1", "property": "plasma frequency and Fermi velocity", "method": {"name": "r²SCAN+rVV10", "program": "The DFT code and BoltzTraP2 26.3.1", "known_error": "In our tests on 28 metals, its plasma frequencies missed the measured ones by 13% in the median and were mostly too high, most of all in the magnets Fe and FeSn, at 1.7 and 2.6 times the measured."}, "notes": ["BoltzTraP2 interpolated the bands from 715 irreducible k-points. The sums over the Fermi surface are at 300 K, without spin–orbit coupling. The plasma frequency is Drude's, unscreened. All electrons are taken to have one mean free path λ, which isn't calculated. Correlations that make electrons heavier are left out."], "structure": {"cell": {"a": 3.757, "c": 7.025}, "sites": [["Ba", "1a", 0, 0, 0], ["Ca", "1b", "1/3", "2/3", 0.3934], ["N", "1c", "2/3", "1/3", 0.2191]], "relaxed_in": "r²SCAN+rVV10", "starting_structure": "a calculated one from the Alexandria database"}, "values": {"plasma_frequency_eV": 2.54, "rms_fermi_velocity_1e5_m_per_s": 4.67, "resistivity_times_mean_free_path_1e-16_ohm_m2": 36.2, "lowest_plasma_frequency_eV": 0.99, "highest_plasma_frequency_eV": 3.03, "resistivity_times_mean_free_path_along_best_axis_1e-16_ohm_m2": 25.5, "resistivity_times_mean_free_path_along_worst_axis_1e-16_ohm_m2": 225}, "ground_state": {"method": "r²SCAN+rVV10", "program": "dft", "energy_above_hull_meV_per_atom": 52, "magnetic_order": "none"}, "notes_on_the_results": {"notes": ["The plasma frequency is 3.03 eV in the ab plane and 0.99 along c, with a root mean square of 2.54. On their own k-mesh, these sums have 0.32 states per eV and atom at the Fermi level.", "The resistivity times λ is 25.5 × 10⁻¹⁶ Ω m² in the ab plane and 225 along c, with a harmonic mean of 36.2."]}, "run_times": {"this_property": ["r²SCAN+rVV10 single point with band energies, 4 runs (3 atoms, 576 k-points): from 16 s (bands at 296 k-points) to 24 s (bands at 107 k-points) on 4 vCPUs (Intel Xeon), summing to 72 s.", "r²SCAN+rVV10 single point with band energies (3 atoms, 576 k-points, bands at 715 k-points): 7 s on 16 vCPUs (AMD EPYC).", "BoltzTraP2, band interpolation and Boltzmann transport, 3 runs (3 atoms, 1 band): from 2 s (107 irreducible k-points) to 4 s (715 irreducible k-points) on 4 vCPUs, summing to 8 s.", "Together these used 7.2 vCPU-minutes."]}}